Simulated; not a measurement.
{"formula": "Ge2Ta2O7", "space_group": "Cmc2_1", "property": "phonon spectrum", "method": {"name": "harmonic phonons by finite displacements in r²SCAN", "program": "Our DFT code for the forces and phonopy 4.13 for the interpolation, with our own scripts for the force constants and sums", "known_error": "In our tests of r²SCAN, 11 of 136 crystals with a measured structure had an imaginary mode, and in 7 crystals whose lowest mode was at 20i to 73i cm⁻¹, VASP's lay within 9 cm⁻¹ of it."}, "notes": ["The force constants are from frozen waves at 6 distinct wavevectors, on a superlattice that is at least 7 Å across.", "The LO–TO splitting is from Born charges and ε∞ found by perturbation theory in our DFT code with r²SCAN.", "The zone's boundary is listed only where a wave doubles the cell.", "The dispersion's lines are in the reciprocal axes of the conventional cell, and run from Γ up to the wave that doubles the primitive cell. A point with * is interpolated, which is least sure for the lowest branches, and can make a real mode imaginary. At ζ = 0 the longitudinal modes have their shift for that direction. On a superlattice under 10 Å across, a low mode with * can be off by half or more, as one was in our test of HfVGe. A mode with * that lies below the lowest calculated one may be the interpolation's own error.", "A negative frequency is an imaginary one.", "Wavevectors q are in the reciprocal axes of the conventional cell. After ≡ comes the shortest equivalent one.", "The values leave out spin–orbit coupling.", "The remaining notes are on the crystal's structure and ground state.", "The gap in r²SCAN is typically 20 to 30% too narrow, by our tests."], "caution": "Some of these results are doubtful; see the notes after them.", "values": {"has_imaginary_modes": true, "most_imaginary_frequency_cm-1": -184, "most_imaginary_at": "q = (0, 0, 1/2)", "highest_frequency_cm-1": 923, "optical_frequencies_at_gamma_cm-1": [-181, -172, -116, -104, 38, 62, 70, 81, 83, 94, 105, 115, 117, 125, 136, 140, 143, 150, 153, 176, 177, 195, 222, 223, 230, 236, 246, 249, 258, 261, 272, 275, 278, 279, 285, 286, 292, 295, 304, 307, 307, 369, 373, 417, 419, 424, 447, 460, 497, 526, 534, 591, 593, 595, 620, 621, 622, 687, 723, 768, 825, 852, 908], "frequencies_at_zone_boundary_cm-1": {"q = (0, 0, 1/2)": [-184, -184, -107, -107, 57, 57, 63, 63, 68, 68, 87, 87, 99, 99, 128, 128, 131, 131, 140, 140, 155, 155, 174, 174, 208, 208, 234, 234, 239, 239, 249, 249, 262, 262, 286, 286, 288, 288, 292, 292, 298, 298, 331, 331, 361, 361, 415, 415, 485, 485, 494, 494, 528, 528, 595, 595, 615, 615, 620, 620, 698, 698, 802, 802, 891, 891], "q = (1, 0, 1/2) ≡ (0, 1, 1/2)": [-184, -184, -107, -107, 57, 57, 64, 64, 69, 69, 87, 87, 99, 99, 128, 128, 129, 129, 141, 141, 157, 157, 173, 173, 208, 208, 230, 230, 244, 244, 250, 250, 261, 261, 284, 284, 284, 284, 298, 298, 300, 300, 331, 331, 358, 358, 417, 417, 487, 487, 492, 492, 530, 530, 595, 595, 611, 611, 620, 620, 698, 698, 803, 803, 891, 891], "q = (1, 0, 0) ≡ (0, 1, 0)": [-182, -172, -115, -104, 14, 37, 42, 43, 51, 67, 80, 86, 93, 96, 103, 130, 132, 136, 139, 146, 152, 154, 174, 176, 195, 213, 228, 232, 239, 256, 259, 262, 262, 269, 272, 277, 279, 286, 291, 295, 301, 306, 307, 359, 373, 386, 419, 423, 424, 444, 466, 505, 538, 563, 591, 593, 595, 621, 622, 674, 723, 767, 808, 828, 851, 908], "q = (1/2, 1/2, 1/2)": [-78, -78, 40, 40, 62, 62, 73, 73, 82, 82, 113, 113, 120, 120, 136, 136, 149, 149, 168, 168, 177, 177, 194, 194, 212, 212, 221, 221, 246, 246, 266, 266, 287, 287, 295, 295, 313, 313, 330, 330, 340, 340, 354, 354, 359, 359, 415, 415, 482, 482, 497, 497, 517, 517, 565, 565, 642, 642, 662, 662, 669, 669, 868, 868, 904, 904], "q = (1/2, 1/2, 0)": [-25, -23, 48, 51, 61, 72, 73, 84, 89, 93, 99, 123, 123, 127, 128, 138, 147, 147, 155, 162, 168, 179, 189, 193, 213, 214, 225, 226, 233, 238, 243, 253, 271, 276, 281, 284, 298, 303, 332, 346, 350, 358, 370, 377, 384, 387, 392, 396, 481, 482, 494, 502, 508, 509, 557, 563, 642, 648, 649, 661, 662, 717, 826, 873, 896, 923]}, "dispersion_cm-1": {"(ζ, 0, 0)": {"ζ = 0": [-181, -142, -104, 0, 0, 0, 38, 62, 70, 76, 81, 86, 94, 105, 115, 117, 125, 136, 143, 150, 153, 176, 177, 190, 195, 222, 230, 236, 246, 249, 257, 261, 272, 275, 278, 279, 283, 286, 292, 295, 297, 307, 307, 369, 373, 417, 419, 424, 441, 447, 460, 497, 526, 534, 591, 593, 595, 620, 621, 687, 723, 768, 770, 825, 852, 908], "ζ = 1/2*": [-24, -24, 48, 52, 61, 70, 76, 84, 89, 92, 100, 121, 124, 127, 129, 140, 146, 147, 155, 162, 167, 179, 187, 196, 212, 217, 221, 229, 232, 238, 243, 254, 271, 275, 278, 291, 294, 302, 333, 344, 351, 358, 370, 377, 384, 387, 391, 396, 481, 482, 494, 503, 506, 510, 557, 563, 642, 648, 649, 661, 662, 717, 826, 873, 896, 923], "ζ = 1": [-182, -172, -115, -104, 14, 37, 42, 43, 51, 67, 80, 86, 93, 96, 103, 130, 132, 136, 139, 146, 152, 154, 174, 176, 195, 213, 228, 232, 239, 256, 259, 262, 262, 269, 272, 277, 279, 286, 291, 295, 301, 306, 307, 359, 373, 386, 419, 423, 424, 444, 466, 505, 538, 563, 591, 593, 595, 621, 622, 674, 723, 767, 808, 828, 851, 908]}, "(0, ζ, 0)": {"ζ = 0": [-181, -172, -116, -104, 0, 0, 0, 49, 62, 70, 81, 83, 94, 106, 117, 125, 127, 136, 140, 143, 150, 153, 177, 178, 195, 222, 223, 231, 236, 249, 257, 258, 269, 272, 276, 278, 285, 286, 292, 293, 295, 304, 307, 361, 373, 386, 419, 421, 424, 451, 460, 508, 534, 565, 591, 593, 595, 621, 622, 673, 723, 768, 805, 828, 852, 908], "ζ = 1/2*": [-182, -172, -116, -104, 9, 20, 30, 47, 55, 73, 78, 85, 94, 103, 106, 127, 133, 136, 140, 144, 150, 154, 175, 178, 195, 215, 229, 230, 237, 250, 258, 260, 267, 270, 276, 277, 278, 288, 292, 293, 298, 305, 307, 360, 373, 386, 419, 422, 424, 447, 464, 506, 536, 564, 591, 593, 595, 621, 622, 673, 723, 768, 807, 828, 852, 908], "ζ = 1": [-182, -172, -115, -104, 14, 37, 42, 43, 51, 67, 80, 86, 93, 96, 103, 130, 132, 136, 139, 146, 152, 154, 174, 176, 195, 213, 228, 232, 239, 256, 259, 262, 262, 269, 272, 277, 279, 286, 291, 295, 301, 306, 307, 359, 373, 386, 419, 423, 424, 444, 466, 505, 538, 563, 591, 593, 595, 621, 622, 674, 723, 767, 808, 828, 851, 908]}, "(0, 0, ζ)": {"ζ = 0": [-181, -172, -116, -104, 0, 0, 0, 38, 62, 74, 83, 85, 94, 105, 115, 122, 127, 136, 140, 143, 150, 160, 176, 177, 195, 222, 223, 230, 239, 246, 249, 258, 261, 275, 278, 279, 283, 285, 286, 292, 297, 304, 307, 340, 369, 392, 417, 422, 447, 447, 487, 497, 526, 591, 592, 593, 620, 621, 622, 624, 687, 756, 791, 825, 872, 908], "ζ = 1/4*": [-184, -176, -112, -105, 35, 42, 54, 55, 64, 74, 83, 92, 92, 97, 118, 131, 132, 134, 134, 137, 156, 156, 175, 178, 199, 219, 223, 223, 244, 248, 253, 253, 264, 268, 277, 280, 284, 286, 287, 296, 297, 303, 317, 345, 365, 367, 413, 418, 468, 470, 489, 498, 525, 561, 593, 594, 613, 620, 621, 627, 687, 726, 796, 810, 883, 905], "ζ = 3/8*": [-185, -181, -110, -106, 47, 57, 63, 64, 65, 69, 84, 90, 96, 100, 121, 129, 130, 134, 137, 142, 154, 155, 174, 177, 203, 212, 227, 228, 245, 247, 249, 249, 261, 264, 280, 284, 288, 288, 289, 296, 298, 300, 325, 340, 358, 364, 413, 417, 480, 481, 491, 496, 523, 541, 594, 595, 611, 620, 620, 621, 690, 710, 800, 804, 887, 899], "ζ = 1/2": [-184, -184, -107, -107, 57, 57, 63, 63, 68, 68, 87, 87, 99, 99, 128, 128, 131, 131, 140, 140, 155, 155, 174, 174, 208, 208, 234, 234, 239, 239, 249, 249, 262, 262, 286, 286, 288, 288, 292, 292, 298, 298, 331, 331, 361, 361, 415, 415, 485, 485, 494, 494, 528, 528, 595, 595, 615, 615, 620, 620, 698, 698, 802, 802, 891, 891]}}, "density_of_states": {"bin_width_cm-1": 50, "percent_of_modes": [2, 10, 11, 9, 10, 10, 8, 5, 3, 6, 3, 3, 5, 3, 1, 0, 2, 2, 1], "percent_imaginary": 4.5}, "mean_frequency_cm-1": null, "zero_point_energy_meV_per_atom": null, "vibrational_entropy_J_per_K_mol_atoms": null, "isochoric_heat_capacity_J_per_K_mol_atoms": null}, "structure": {"cell": {"a": 3.907, "b": 26.117, "c": 5.691}, "sites": [["Ge", "4a", 0, 0.0672, 0], ["Ge", "4a", 0, 0.2116, 0.3516], ["Ta", "4a", 0, 0.3374, 0.4053], ["Ta", "4a", 0, 0.4449, 0.9353], ["O", "4a", 0, 0.0577, 0.3508], ["O", "4a", 0, 0.1495, 0.9347], ["O", "4a", 0, 0.2768, 0.2201], ["O", "4a", 0, 0.2981, 0.6849], ["O", "4a", 0, 0.3863, 0.1219], ["O", "4a", 0, 0.4059, 0.603], ["O", "4a", 0, 0.494, 0.1676]], "relaxed_in": "r²SCAN", "starting_structure": "a calculated one from the Alexandria database"}, "ground_state": {"method": "r²SCAN", "program": "our DFT code", "energy_above_hull_meV_per_atom": 160, "magnetic_order": "none"}, "notes_on_the_results": {"notes": ["There are imaginary modes at 6 of the 6 wavevectors that were calculated. The lowest calculated mode is 184i cm⁻¹ at q = (0, 0, 1/2). It has 54% of its kinetic energy on Ge and 46% on O, and moves the atoms mostly along a. O moves furthest. So the crystal would distort at 0 K, unless zero-point motion prevents it. Heat can make such a structure stable, which harmonic phonons can't show.", "The optical frequencies at Γ are without the shift of the longitudinal modes, which takes none above the highest.", "The sums over the modes don't count as values, since they need every mode to be real. With every imaginary mode, which is 4.5% of all, taken as a real one of the same size, the sums over the zone give a mean frequency of 324 cm⁻¹, a zero-point energy of 60.2 meV per atom, and at 298 K an entropy of 23.8 and a heat capacity of 19.8 J/(K·mol of atoms)."]}, "run_times": {"this_property": ["Our DFT code, r²SCAN single point (22 atoms, 120 k-points): 42 s on 4 vCPUs (AMD EPYC).", "Our DFT code, r²SCAN single point, 176 runs: from 14 s (22 atoms, 120 k-points) to 67 s (44 atoms, 60 k-points) on 16 vCPUs, summing to 97 min.", "Our DFT code, r²SCAN DFPT permittivity and Born charges with their ground state (22 atoms, 80 k-points, further k-points of its own for the field's response): 35 s on 16 vCPUs (AMD EPYC).", "phonopy, phonon spectrum and thermal properties from given force constants (22 atoms): 6 s on 4 vCPUs (AMD EPYC).", "phonopy, phonon density of states from given force constants (22 atoms): 3 s on 4 vCPUs (AMD EPYC).", "phonopy, phonon dispersion from given force constants (22 atoms): 2 s on 4 vCPUs (AMD EPYC).", "Together these used 26 vCPU-hours."]}}